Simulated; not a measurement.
{"material": "amorphous SiO₂/largely crystalline HfO₂ with an oxide layer of 50% In and 50% Sn", "family": "dipole layers between amorphous silica and largely crystalline hafnia", "design": {"dopant": "Sn", "codopant": "In", "share": 50}, "added_cations_1e14_per_cm2": {"In": 3.63, "Sn": 3.63}, "method": "Learned potentials made this structure. NEP89 quenched the two films, and PET-MAD relaxed them, and then, with every mass set to 25 u, melted the middle of the stack at 5000 K, held it at 3200 K for 4.5 ps, cooled it to 1400 K in 9 ps and then to 100 K, and relaxed it. r²SCAN at 500 eV (PAW, Γ point, dipole correction) then relaxed it for up to 12 steps, towards 0.12 eV/Å. Atoms tagged 0 stayed where the potentials put them, and those tagged 2 moved as one body. The undoped stacks' and crystalline oxides' values were calculated beforehand in the DFT code, with the same PAW files. A threshold shift is the vacuum step of a blank, which is the same stack with a layer of HfO₂, less this stack's.", "check_against_measurements": "This method missed its check: for six elements, differences between mean shifts were 0.32 V off, where 0.25 was allowed and predicting no change gives 0.44. That supports a large change's direction, and not its size. The other quantities are unchecked. No measured shift was compared for In. No measured shift was compared for Sn.", "limits": "There is no silicon channel, gate metal or fixed charge, and the layer was put at the interface by hand. The potentials have no explicit long-range electrostatics. PET-MAD's energies favour large dipoles more than r²SCAN's do, so it probably exaggerates differences between layers. The slab's free faces can set its gap. The melt's height is fixed by an assumed volume for each oxide, which the added thickness mostly repeats.", "note": "This is one small glass. Its step scatters from glass to glass by 0.6 to 1.2 V, depending on the layer, so only the mean of many is a prediction. A state's shares are as the DFT code divides it among the atoms, and another division would give other shares.", "zero_of_the_shifts": "The blank only adds HfO₂ to HfO₂, which should shift nothing, yet its vacuum step lies 0.26 ± 0.05 V from that of the stack with no layer, for an unknown cause. So the zero of these shifts is unsure by about that much, and those from the blank were mostly more negative than the measured ones. This layer's mean shift is negative from the blank and positive from the stack with no layer, so the calculation doesn't show which way it moves a threshold.", "threshold_shift_of_all_cells_V": {"mean": -0.106, "standard_error": 0.069, "cells": 125, "mean_from_the_stack_with_no_layer": 0.149}, "r2SCAN": {"vacuum_step_hafnia_less_silica_eV": -1.115, "slab_gap_eV": 2.8, "highest_filled_state_shares": {"O": 0.95, "Si": 0.0, "Hf": 0.05, "In": 0.0, "Sn": 0.0}, "lowest_empty_state_shares": {"O": 0.58, "Si": 0.04, "Hf": 0.03, "In": 0.2, "Sn": 0.16}, "threshold_shift_V": -0.502, "largest_force_left_eV_per_angstrom": 0.313, "dopants": {"In": {"effective_coordination_number": 4.71, "oxygen_bond_angstrom": 2.147, "share_of_its_oxygens_on_Si": 0.25, "share_of_its_oxygens_on_Hf": 0.56}, "Sn": {"effective_coordination_number": 4.63, "oxygen_bond_angstrom": 2.006, "share_of_its_oxygens_on_Si": 0.59, "share_of_its_oxygens_on_Hf": 0.24}}, "Si_O_Si_bridges": 41, "oxygens_on_one_Si": 14, "O_O_bonds": 0}, "structure_from_the_learned_potentials": {"cell_angstrom": [10.5, 10.5, 29.0], "elements": "O O O O Si O Si O O O O O Si O O Si Si Si O Si Si O O O Si O Si O O Si O O O Si O O O O O Si Si O O Si O O O O O Si Si O O O O O O Si Si O Si O O O Si Si O O Si O O Si O O Hf Hf O O O O O O O O O Hf Hf O Hf O Hf Hf Hf Hf O O Hf O Hf O O O O O O O O Hf Hf O Hf Hf Hf O O O Hf O O O O O O Hf O Hf O O O O O O Hf Hf O O O Hf O O O O Hf Hf O O In O O O Sn O O O In Sn Sn O O In O O Sn O In O", "tags": "1011000011011110101110010000111011011111000100010111010000001110010100101121121211222112121112222122121112122222112222212112111112122121111222121111111111111111111111", "positions_angstrom": [[1.36, 7.166, 12.172], [8.443, 6.073, 7.932], [7.07, 7.489, 11.796], [5.583, 6.176, 9.959], [9.724, 2.888, 8.413], [2.887, 0.908, 8.117], [4.263, 3.494, 7.085], [10.034, 6.24, 5.922], [0.685, 8.951, 10.32], [1.213, 0.539, 12.386], [4.219, 4.968, 6.418], [10.001, 6.667, 10.339], [3.598, 1.762, 9.329], [3.625, 7.757, 10.806], [9.68, 8.491, 12.471], [7.697, 0.242, 5.943], [2.378, 1.607, 12.31], [8.454, 5.959, 6.298], [8.975, 0.707, 12.209], [6.761, 6.11, 11.041], [7.928, 4.454, 13.045], [3.634, 6.554, 8.28], [2.22, 6.694, 6.116], [8.667, 3.325, 12.191], [1.938, 1.7, 7.031], [7.77, 4.581, 5.708], [6.352, 8.117, 6.202], [4.83, 7.526, 6.058], [7.9, 5.293, 10.29], [6.034, 0.53, 10.616], [9.534, 5.359, 15.981], [3.028, 2.708, 6.329], [8.913, 8.772, 9.016], [9.152, 5.671, 9.351], [8.655, 2.882, 7.225], [9.272, 2.057, 9.788], [3.141, 5.46, 10.829], [4.971, 10.469, 18.142], [2.834, 1.858, 10.764], [8.552, 1.952, 11.279], [7.491, 9.409, 8.586], [9.236, 10.458, 5.499], [0.541, 7.594, 8.016], [4.62, 10.328, 13.309], [6.641, 9.567, 5.47], [3.904, 3.24, 8.677], [10.012, 4.357, 9.048], [6.836, 9.815, 9.96], [6.643, 8.289, 7.785], [4.014, 6.48, 9.826], [0.629, 5.609, 16.115], [3.682, 9.02, 13.361], [7.672, 0.173, 7.577], [8.826, 5.781, 13.196], [0.144, 10.117, 7.784], [0.609, 8.67, 5.615], [5.844, 3.1, 6.914], [0.024, 8.908, 8.864], [0.727, 7.261, 6.416], [7.322, 1.73, 5.39], [0.116, 7.785, 11.328], [8.331, 7.252, 17.91], [6.448, 4.988, 12.261], [1.306, 0.767, 5.859], [0.179, 10.134, 6.154], [2.874, 6.724, 11.859], [0.671, 2.4, 7.832], [1.236, 6.783, 15.218], [3.73, 6.478, 6.682], [7.495, 7.1, 5.656], [4.993, 1.017, 9.519], [7.357, 3.101, 6.297], [7.337, 5.382, 19.315], [2.476, 0.294, 18.297], [7.337, 7.084, 23.182], [0.817, 3.724, 19.552], [3.653, 1.191, 13.333], [8.485, 1.835, 23.609], [1.645, 4.343, 16.004], [8.811, 3.586, 21.796], [10.341, 1.783, 19.927], [2.262, 8.745, 19.801], [3.234, 5.331, 23.607], [0.837, 3.582, 21.604], [0.798, 8.834, 23.562], [0.834, 10.268, 19.467], [8.909, 1.846, 18.196], [8.486, 8.833, 23.61], [6.302, 3.643, 19.441], [6.085, 3.587, 21.597], [8.966, 5.299, 17.958], [3.934, 1.768, 17.909], [3.685, 8.816, 18.322], [7.337, 3.584, 23.183], [3.24, 8.838, 23.606], [6.044, 8.836, 23.551], [4.676, 8.837, 22.076], [0.711, 8.801, 17.597], [9.928, 8.835, 22.087], [3.24, 1.835, 23.605], [10.204, 8.708, 19.983], [3.556, 3.584, 21.788], [7.581, 9.03, 19.783], [3.445, 6.449, 13.388], [4.996, 8.776, 19.987], [3.561, 7.085, 21.796], [8.773, 9.045, 14.863], [4.676, 1.836, 22.076], [7.34, 0.083, 23.183], [0.796, 1.836, 23.564], [9.928, 1.836, 22.088], [2.09, 3.583, 23.186], [6.416, 0.068, 19.564], [3.257, 9.152, 16.258], [8.809, 7.088, 21.791], [6.04, 5.335, 23.554], [2.09, 7.084, 23.187], [6.087, 7.083, 21.595], [0.839, 7.087, 21.602], [5.338, 1.565, 16.439], [3.56, 0.087, 21.789], [2.074, 5.363, 19.952], [3.014, 6.91, 18.07], [2.094, 0.084, 23.188], [4.962, 3.76, 17.834], [6.637, 7.406, 19.318], [10.328, 0.507, 17.762], [10.023, 5.376, 19.902], [4.913, 1.924, 19.832], [0.792, 5.339, 23.555], [4.45, 4.147, 15.023], [8.482, 5.337, 23.606], [4.674, 5.334, 22.078], [3.481, 5.069, 18.58], [6.044, 1.837, 23.55], [1.142, 9.403, 14.651], [6.468, 7.198, 14.671], [1.06, 7.14, 19.4], [7.52, 1.855, 19.648], [8.813, 0.084, 21.797], [0.838, 0.084, 21.607], [6.088, 0.084, 21.597], [1.342, 0.065, 16.33], [9.924, 5.338, 22.082], [0.566, 5.964, 17.745], [7.695, 0.077, 17.504], [5.341, 5.693, 13.968], [4.882, 5.252, 19.935], [7.614, 3.474, 17.58], [2.007, 3.054, 13.029], [2.7, 3.174, 14.84], [7.197, 4.053, 14.425], [6.961, 1.783, 10.991], [5.81, 10.296, 14.38], [9.144, 8.956, 17.023], [2.592, 8.06, 14.67], [8.084, 7.616, 13.571], [5.638, 8.033, 17.645], [5.276, 10.375, 11.884], [5.965, 9.884, 16.314], [10.068, 3.471, 18.014], [2.645, 1.695, 16.148], [10.185, 10.384, 13.54], [2.517, 3.208, 18.609], [6.208, 3.286, 15.985], [10.431, 0.984, 15.202]]}, "structure_after_r2SCAN": {"cell_angstrom": [10.5, 10.5, 29.0], "elements": "O O O O Si O Si O O O O O Si O O Si Si Si O Si Si O O O Si O Si O O Si O O O Si O O O O O Si Si O O Si O O O O O Si Si O O O O O O Si Si O Si O O O Si Si O O Si O O Si O O Hf Hf O O O O O O O O O Hf Hf O Hf O Hf Hf Hf Hf O O Hf O Hf O O O O O O O O Hf Hf O Hf Hf Hf O O O Hf O O O O O O Hf O Hf O O O O O O Hf Hf O O O Hf O O O O Hf Hf O O In O O O Sn O O O In Sn Sn O O In O O Sn O In O", "tags": "1011000011011110101110010000111011011111000100010111010000001110010100101121121211222112121112222122121112122222112222212112111112122121111222121111111111111111111111", "positions_angstrom": [[1.299, 7.081, 12.134], [8.443, 6.073, 7.932], [6.962, 7.334, 11.684], [5.482, 5.846, 9.951], [9.724, 2.888, 8.413], [2.887, 0.908, 8.117], [4.263, 3.494, 7.085], [10.034, 6.24, 5.922], [0.637, 8.882, 10.342], [1.31, 0.38, 12.07], [4.219, 4.968, 6.418], [9.906, 6.612, 10.347], [3.67, 1.745, 9.279], [3.643, 7.561, 10.808], [9.552, 8.42, 12.44], [7.697, 0.242, 5.943], [2.434, 1.495, 12.196], [8.454, 5.959, 6.298], [9.002, 0.634, 12.067], [6.674, 5.904, 11.022], [7.867, 4.349, 13.093], [3.634, 6.554, 8.28], [2.22, 6.694, 6.116], [8.621, 3.229, 12.227], [1.938, 1.7, 7.031], [7.77, 4.581, 5.708], [6.352, 8.117, 6.202], [4.83, 7.526, 6.058], [7.862, 5.152, 10.257], [5.958, 0.452, 10.586], [9.623, 4.462, 15.696], [3.028, 2.708, 6.329], [8.915, 8.768, 8.999], [9.094, 5.621, 9.351], [8.655, 2.882, 7.225], [9.17, 2.075, 9.76], [2.93, 5.31, 10.67], [5.018, 9.642, 17.668], [2.972, 1.87, 10.722], [8.479, 1.91, 11.254], [7.491, 9.409, 8.586], [9.236, 10.458, 5.499], [0.541, 7.594, 8.016], [4.443, 10.022, 13.12], [6.641, 9.567, 5.47], [3.904, 3.24, 8.677], [10.012, 4.357, 9.048], [6.872, 9.792, 9.986], [6.643, 8.289, 7.785], [3.959, 6.298, 9.799], [0.584, 5.087, 15.908], [3.354, 8.851, 13.206], [7.672, 0.173, 7.577], [8.706, 5.711, 13.235], [0.144, 10.117, 7.784], [0.609, 8.67, 5.615], [5.844, 3.1, 6.914], [0.024, 8.908, 8.864], [0.727, 7.261, 6.416], [7.322, 1.73, 5.39], [0.025, 7.718, 11.324], [8.118, 6.449, 17.581], [6.402, 4.829, 12.271], [1.306, 0.767, 5.859], [0.179, 10.134, 6.154], [2.783, 6.533, 11.763], [0.671, 2.4, 7.832], [1.067, 6.205, 14.877], [3.73, 6.478, 6.682], [7.495, 7.1, 5.656], [5.084, 1.023, 9.371], [7.357, 3.101, 6.297], [7.297, 4.613, 19.104], [2.471, -0.371, 18.04], [7.245, 6.345, 22.872], [0.804, 2.949, 19.266], [3.613, 1.0, 13.278], [8.393, 1.095, 23.3], [1.878, 4.039, 16.103], [8.719, 2.846, 21.487], [10.254, 1.053, 19.652], [2.211, 8.075, 19.526], [3.142, 4.591, 23.297], [0.745, 2.842, 21.294], [0.706, 8.094, 23.252], [0.804, 9.579, 19.166], [8.825, 1.189, 17.974], [8.394, 8.093, 23.3], [6.225, 2.931, 19.163], [5.994, 2.847, 21.287], [8.91, 4.569, 17.697], [3.979, 1.023, 17.61], [3.622, 8.091, 17.997], [7.245, 2.845, 22.873], [3.148, 8.098, 23.296], [5.952, 8.096, 23.241], [4.584, 8.097, 21.766], [0.656, 8.255, 17.339], [9.836, 8.095, 21.778], [3.148, 1.095, 23.296], [10.118, 8.017, 19.641], [3.464, 2.845, 21.479], [7.463, 8.216, 19.413], [3.372, 6.168, 13.25], [4.902, 8.112, 19.684], [3.469, 6.346, 21.487], [8.267, 8.628, 15.093], [4.584, 1.097, 21.766], [7.248, -0.656, 22.873], [0.704, 1.096, 23.254], [9.836, 1.096, 21.779], [1.998, 2.844, 22.877], [6.362, -0.683, 19.232], [3.028, 8.578, 15.996], [8.717, 6.348, 21.482], [5.948, 4.596, 23.244], [1.998, 6.345, 22.877], [5.995, 6.344, 21.285], [0.747, 6.348, 21.293], [5.426, 0.904, 16.149], [3.468, -0.652, 21.48], [1.996, 4.627, 19.558], [2.816, 6.234, 17.797], [2.003, -0.655, 22.878], [4.917, 3.046, 17.528], [6.465, 6.579, 19.042], [10.307, -0.058, 17.456], [9.972, 4.604, 19.596], [4.865, 1.117, 19.504], [0.7, 4.599, 23.245], [4.408, 3.663, 14.822], [8.39, 4.598, 23.296], [4.582, 4.595, 21.768], [3.386, 4.354, 18.165], [5.952, 1.098, 23.24], [0.822, 8.955, 14.441], [6.175, 7.058, 14.533], [1.052, 6.447, 19.148], [7.435, 1.171, 19.421], [8.721, -0.655, 21.487], [0.746, -0.656, 21.297], [5.996, -0.656, 21.287], [1.282, -0.428, 16.117], [9.832, 4.598, 21.772], [0.285, 5.597, 17.446], [7.69, -0.574, 17.411], [5.212, 5.372, 14.034], [4.779, 4.548, 19.597], [7.577, 2.781, 17.317], [1.931, 2.85, 12.988], [2.639, 2.737, 14.794], [7.092, 3.955, 14.459], [6.869, 1.68, 11.114], [5.747, 9.817, 14.017], [9.062, 8.23, 17.127], [2.31, 7.638, 14.392], [7.863, 7.502, 13.494], [5.39, 7.045, 17.417], [4.972, 10.238, 11.606], [6.16, 9.105, 15.874], [10.074, 2.774, 17.735], [2.647, 1.162, 15.954], [10.336, 10.324, 13.244], [2.541, 2.447, 18.396], [6.167, 2.664, 15.689], [10.623, 0.818, 14.918]]}, "run_times": ["melt and quench of 2 cells with the learned potential PET-MAD, 64 runs (166 atoms): 2,500 to 6,075 s each on 4 vCPUs (AMD EPYC, Intel Xeon).", "r²SCAN relaxation, 127 runs (166 atoms): 131 to 1,155 s each on 16 vCPUs (AMD EPYC, Intel Xeon).", "HSE06 single point, 4 runs (166 atoms): 437 to 1,219 s each on 16 vCPUs (AMD EPYC, Intel Xeon)."]}